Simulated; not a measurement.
{"formula": "Rb2AgAsS4", "space_group": "P-1", "property": "relaxed structure and formation energy", "method": {"name": "r²SCAN+rVV10", "program": "dft", "known_error": "On compounds with a large volume per atom in our tests, it missed measured formation enthalpies by 0.06 eV per atom and volumes by 1.7% on average. Its competing phases and elements may have used any of our builds. Put on one zero, their energies agreed within 0.13 meV per atom in nine of ten, but about one magnetic run in fifty ended in another state."}, "notes": ["The hull is built from a list of measured and predicted phases of these elements, in the same method. Most of those were relaxed by a learned potential and then loosely by DFT, which in a few left the potential's cell as it was.", "In our tests the cohesive energies of 22 transition metals missed by 0.4 eV per atom on average, and a compound carries its elements' errors in proportion.", "A label such as Rb1 counts that element's sites, in the structure's order.", "The formation energy is relative to bcc Rb, fcc Ag, grey As and orthorhombic S₈.", "Our list of phases has no other structure of this formula, so none was compared.", "r²SCAN+rVV10 puts Cu's and Ag's filled d levels too high, so such a compound's gap is typically 0.6 to 1.1 eV too narrow, and can close."], "values": {"formation_energy_eV_per_atom": -0.766, "energy_above_hull_meV_per_atom": 0, "cohesive_energy_eV_per_atom": 3.29, "band_gap_eV": 1.88, "gap_is_direct": false, "least_direct_gap_eV": 1.93, "density_g_per_cm3": 3.65, "volume_Å3_per_atom": 27.44, "magnetic_order": "none", "dimensions_of_bonding": 3, "is_polar": false, "nearest_neighbours_Å": {"As–S": 2.16, "Ag–S": 2.47, "Rb–S": 3.25}, "neighbours": {"Rb1": "9 S at 3.33 to 4.05 Å and 2 Ag at 3.69 and 3.92 Å [1 more S at 4.57 Å]", "Rb2": "7 S at 3.25 to 3.48 Å", "Ag": "4 S (3 at 2.47 to 2.57 and 1 at 2.91 Å) [AgS₄, with angles of 80 to 125°]", "As": "4 S (1 at 2.16, 1 at 2.18 and 2 at 2.19 Å) [AsS₄ tetrahedron]", "S1 and S4": "1 As at 2.18 to 2.19 Å, 1 Ag at 2.47 to 2.57 Å (As–S–Ag 90 to 111°) and 4 Rb at 3.25 to 3.81 Å", "S2": "1 As at 2.16 Å and 5 Rb (4 at 3.40 to 3.57 and 1 at 4.05 Å)", "S3": "1 As at 2.19 Å, 2 Ag at 2.52 and 2.91 Å and 3 Rb (1 at 3.33, 1 at 3.37 and 1 at 3.47 Å)"}, "shortest_distances_of_other_pairs_Å": {"Ag–Ag": 3.5, "Rb–As": 3.95}, "lowest_mixture_of_other_formulas": [{"formula": "Rb3AsS4", "space_group": "Pnma", "share_of_atoms": 0.5, "formation_energy_eV_per_atom": -1.069, "structure_is_from": "Alexandria"}, {"formula": "RbAg2AsS4", "space_group": "I222", "share_of_atoms": 0.5, "formation_energy_eV_per_atom": -0.463, "structure_is_from": "Alexandria"}], "energy_above_that_mixture_meV_per_atom": 0}, "structure": {"cell": {"a": 6.708, "b": 6.953, "c": 10.945, "alpha": 94.98, "beta": 108.74, "gamma": 111.09}, "sites": [["Rb", "2i", 0.0578, 0.0174, 0.306], ["Rb", "2i", 0.3472, 0.7324, 0.1023], ["Ag", "2i", 0.3017, 0.5985, 0.4159], ["As", "2i", 0.3629, 0.6442, 0.7357], ["S", "2i", 0.055, 0.5637, 0.785], ["S", "2i", 0.3295, 0.224, 0.086], ["S", "2i", 0.3311, 0.3549, 0.6188], ["S", "2i", 0.3759, 0.877, 0.614]], "relaxed_in": "r²SCAN+rVV10", "before_relaxation": {"source": "a calculated one from the Open Quantum Materials Database", "space_group": "P-1", "cell": {"a": 6.844, "b": 7.065, "c": 11.196, "alpha": 95.62, "beta": 107.74, "gamma": 110.92}, "sites": [["Rb", "2i", 0.0568, 0.023, 0.3106], ["Rb", "2i", 0.3454, 0.7291, 0.0983], ["Ag", "2i", 0.2924, 0.6013, 0.4138], ["As", "2i", 0.3651, 0.641, 0.7342], ["S", "2i", 0.0567, 0.5647, 0.7811], ["S", "2i", 0.3397, 0.225, 0.0889], ["S", "2i", 0.343, 0.3528, 0.6226], ["S", "2i", 0.3837, 0.872, 0.615]]}}, "notes_on_the_results": {"notes": ["DFT reaches this structure both by itself and after a learned potential has taken the relaxation's first steps. No distortion of lower symmetry was looked for, except any that an order of spins or orbitals brings, so the crystal may be unstable against one.", "Through its 4 S, Ag shares edges with 1 Ag and 1 As, and corners with 2 As. Through its 4 S, As shares an edge with 1 Ag, and corners with 2 Ag. That count leaves out Rb.", "No moments survive from a start with parallel spins.", "The band gap is indirect, from the zone-boundary point k = (0, 0, 0.5) to Γ. The least direct gap lies at Γ. Here k is in the reciprocal axes of the conventional cell."]}, "run_times": {"relaxation_and_ground_state": ["r²SCAN+rVV10 single point, 3 runs (16 atoms): from 9 s (24 k-points, spin-polarised) to 12 s (90 k-points) on 16 vCPUs (AMD EPYC), summing to 32 s.", "r²SCAN+rVV10 relaxation, 2 runs (16 atoms, 6 steps): 11 s (18 k-points) and 14 s (24 k-points) on 16 vCPUs (AMD EPYC).", "r²SCAN+rVV10 single point with band energies, 2 runs (16 atoms, 24 k-points): 9 s (bands at 21 k-points) and 17 s (bands at 105 k-points) on 16 vCPUs (AMD EPYC).", "Together these used 22 vCPU-minutes."]}}